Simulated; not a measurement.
{"formula": "Rb2Cr2O7", "space_group": "P-1", "property": "band gap", "method": {"name": "HSE06, without phonons or spin–orbit coupling, but for the values that name the coupling", "program": "dft", "known_error": "We have no test on chromates, and in our tests on 35 oxides of other early transition metals with wide gaps, HSE06 lay 1.0 eV above the measured edge of absorption on average."}, "notes": ["The chromate ion also absorbs light below this gap, by an excitation within the ion, so the gap is no edge of absorption.", "HSE06's band edges were sought on its k-mesh, at points where the ground state's bands lie at or near their edges, and where its own levels pointed to a narrower gap. So a place that symmetry doesn't fix is usually taken from those bands, and is only rough.", "Coordinates of k are in the reciprocal axes of the conventional cell."], "structure": {"cell": {"a": 7.418, "b": 7.632, "c": 7.818, "alpha": 107.96, "beta": 92.58, "gamma": 109.47}, "sites": [["Rb", "2i", 0.117, 0.0006, 0.2512], ["Rb", "2i", 0.3088, 0.5932, 0.7376], ["Cr", "2i", 0.201, 0.512, 0.2395], ["Cr", "2i", 0.4194, 0.1368, 0.7837], ["O", "2i", 0.0287, 0.3325, 0.0902], ["O", "2i", 0.1113, 0.6549, 0.3745], ["O", "2i", 0.2675, 0.1684, 0.6528], ["O", "2i", 0.3123, 0.4256, 0.3547], ["O", "2i", 0.3242, 0.0952, 0.9548], ["O", "2i", 0.3687, 0.6451, 0.1279], ["O", "2i", 0.4806, 0.9564, 0.6746]], "relaxed_in": "r²SCAN", "starting_structure": "a measured one from the Crystallography Open Database"}, "values": {"band_gap_eV": 4.2, "gap_type": "indirect, but nearly direct", "valence_top_at": "zone-boundary point k = (0, 0, 0.5)", "conduction_bottom_at": "near k = (0.31, 0.21, −0.05)", "least_direct_gap_eV": 4.23, "least_direct_gap_at": "near k = (0.2, 0.27, −0.41)", "band_gap_with_spin_orbit_eV": 4.2}, "ground_state": {"method": "r²SCAN", "program": "dft", "energy_above_hull_meV_per_atom": 0, "band_gap_eV": 2.98, "magnetic_order": "none"}, "notes_on_the_results": {"notes": ["Spin–orbit coupling doesn't change the gap in r²SCAN on this structure, and so is taken not to change HSE06's."]}, "run_times": {"this_property": ["HSE06 single point with band energies (22 atoms, 3×3×3 k-mesh, bands at 9 k-points): 32 s on 16 vCPUs (AMD EPYC).", "r²SCAN+SOC single point with band energies (22 atoms, 3×3×3 k-mesh, with a search for the band edges over many further k-points): 23 s on 16 vCPUs (AMD EPYC).", "Together these used 15 vCPU-minutes.", "Of these, the runs added for a study of the band edges with spin–orbit coupling (methods run: r²SCAN+SOC) used 6.1 vCPU-minutes.", "A calculation may also rest on runs that weren't added for it."]}}